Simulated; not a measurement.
{"formula": "NaBiIn2Cl6", "space_group": "P2_1/c", "property": "Bader charges", "method": {"name": "r²SCAN+rVV10, with Bader's analysis of the density", "program": "our DFT code", "known_error": "In our tests on over 100 crystals, our DFT code's and VASP's mean charges of an element differed by 0.01 e in the median, and by about 0.3 e at most, in perchlorates, where our DFT code's match a calculation with all the electrons."}, "notes": ["A Bader charge is not an oxidation state: in a salt it's usually smaller, and in an alloy it also counts how the atoms share the space.", "Our own script averages the atoms' charges, and gives any maximum of the density on a bond between two like atoms of a non-metal or metalloid to those atoms.", "The values leave out spin–orbit coupling.", "The remaining notes are on the crystal's structure and ground state.", "Without spin–orbit coupling, the gap in r²SCAN+rVV10 of a compound of Pb, Bi or Po can be far wider than the real one, as it is in PbTe and Bi₂Te₃.", "With spin–orbit coupling a gap in r²SCAN+rVV10 is usually too narrow, so it needn't be nearer the real one than the gap without."], "values": {"mean_charges_e": {"Na": 0.88, "Bi": 1.76, "In": 0.81, "Cl": -0.71}, "mean_basin_volumes_Å3": {"Na": 9.1, "Bi": 19.9, "In": 29.9, "Cl": 32.5}}, "structure": {"cell": {"a": 7.001, "b": 7.729, "c": 12.495, "beta": 122.95}, "sites": [["Na", "2a", 0, 0, 0], ["Bi", "2d", 0.5, 0, 0.5], ["In", "4e", 0.2205, 0.0808, 0.7495], ["Cl", "4e", 0.1318, 0.1818, 0.4565], ["Cl", "4e", 0.2808, 0.6932, 0.4541], ["Cl", "4e", 0.356, 0.0227, 0.2501]], "relaxed_in": "r²SCAN+rVV10", "starting_structure": "a calculated one from the Alexandria database"}, "ground_state": {"method": "r²SCAN+rVV10", "program": "our DFT code", "energy_above_hull_meV_per_atom": 91, "magnetic_order": "none"}, "run_times": {"this_property": ["Our DFT code, r²SCAN+rVV10 single point with Bader charges (20 atoms, 72 k-points): 21 s on 16 vCPUs (Intel Xeon)."]}}